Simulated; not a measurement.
{"material": "amorphous ZrO₂", "defect": "N in place of O", "method": "These results are calculated by density functional theory, in the hybrid HSE06 unless a key names another functional. The film is modelled by 6 periodic cells, with no surface, which were chosen from 12 for a low energy and a wide gap. First the learned potential PET-MAD-S 1.6 quenched them from the melt at about 70 K/ps, with springs to keep hot anions from pairing. r²SCAN then aged each by keeping whichever of over 100 local disturbances lowered it, and r²SCAN+rVV10 relaxed it to zero stress. Plain r²SCAN then relaxed its atoms once more. Each site is a random O atom of a cell. The film only relaxes about the defect, and isn't melted or annealed with it, so an impurity that was there during growth may be bonded otherwise. Our plane-wave PAW DFT code relaxed each charge at fixed volume and spin, first in r²SCAN (500 eV) from distorted starts and from the neighbouring charges' structures, and then in HSE06 (450 eV) from the best of those, at Γ. Spin–orbit coupling and zero-point motion are left out. Charged cells have Kumagai and Oba's correction, and vertical levels that of Gake et al., both in our own code, with the film's dielectric constants from perturbation theory in r²SCAN, at Γ in one to three of its cells.", "known_error": "In our tests, mostly on vacancies, H and main-group guests in oxides and nitrides, a site's thermodynamic level in HSE06 moved by 0.05 eV in VASP at the same structures (root mean square), by 0.2 in a cell four times as large, and by 0.2 with 60% more starts, which moved a mean of six sites by 0.1. Most hardly moved, and a few by 1 eV or more. Those starts moved HSE06's vertical levels by 0.4 eV, and formation energies in both HSE06 and r²SCAN by 0.2, apart from two sites in Si₃N₄. Where we compared them, HSE06's gaps of such cells lay from about 1.5 eV under measured ones (SiO₂ and AlN) to about 1 over (Nb₂O₅), so whether a level near an edge is in a real film's gap isn't settled.", "check_against_measurements": "In HSE06, eleven vertical levels in amorphous oxides were 0.9 eV from measured absorption, photoemission and detrapping energies (root mean square), which misses our bar of 0.6, though an absorption also has the attraction that these leave out. The error in a change was 1.2 eV, against 2.1 for predicting none. HSE06's thermodynamic levels in two silicate glasses failed against redox potentials in melts: under 80% of pairs were in order, and changes were worse than predicting none. A melt compensates each charge and these cells don't, and the errors follow the defect's charge, by about 1 eV for each unit.", "definitions": "A level is the Fermi level at which two relaxed charges are equal in energy, whatever barrier lies between them. A vertical level keeps the atoms of its first charge, and has no attraction between electron and hole. Each method's edges are its own highest filled and lowest empty levels of the same cell with nothing added. They can be tail states, and they and the film's own traps can lie on the miscoordinated atoms that a fast quench leaves. U is the level at which a charge gains an electron less that at which it loses one. It is given only at sites where every carrier is on or beside the defect, so its mean needn't be the difference of the mean levels. A carrier counts as spread if under about half of it lies in a sphere of 15 atoms' volume. So small a cell can't hold a shallow, hydrogen-like state. A state with no unpaired electron is spin-restricted. Each method has its own state of each charge, which is the lowest that it found, except that one with a spread carrier has to be 0.7 eV lower to count, and one with a carrier trapped elsewhere 0.5 eV. Charges that weren't tried can be lower, as the film itself can trap further carriers. A bond is any contact within 0.45 Å of the covalent radii's sum that no third atom bridges at over 80°. Formation energies have the Fermi level at the method's own valence edge, and exchange atoms with N₂ molecules and O₂ molecules. They leave out what the glass itself gained, where undoing the defect shows a gain. An atom's spin or share is that in its Voronoi cell.", "charges_tried": ["+1", "0", "−1"], "site": "3 of 6", "place_angstrom": [5.36, 10.92, 7.0], "bonds_of_the_O_that_was_there_in_r2scan": "Zr at 1.97, Zr at 2.11, Zr at 2.20 Å", "the_host_cells_atoms_by_number_of_bonds_in_r2scan": {"O": {"2": 2, "3": 44, "4": 26}, "Zr": {"5": 1, "6": 14, "7": 17, "8": 4}}, "structure_before_relaxing_made_from_the_r2scan_host": {"lattice_angstrom": [[10.934, -0.122, 0.162], [-0.114, 11.28, 0.072], [0.161, 0.07, 10.862]], "positions_angstrom": {"O1": [3.13, 9.31, 3.2], "O2": [2.6, 5.38, 9.8], "O3": [5.47, 4.79, 5.38], "O4": [10.8, 6.61, 10.31], "O5": [4.55, 7.03, 3.26], "O6": [2.62, 10.76, 8.12], "O7": [4.6, 0.75, 9.43], "O8": [3.43, 4.46, 2.07], "O9": [6.38, 7.21, 7.99], "O10": [10.29, 1.44, 11.53], "O11": [7.09, 6.42, 3.68], "O12": [6.81, 1.28, 4.74], "O13": [9.45, -0.11, 6.65], "O14": [0.7, 9.49, 3.93], "O15": [7.52, 9.7, 7.96], "O16": [8.4, 7.69, 9.93], "O17": [2.09, 2.19, 8.44], "O18": [2.09, 0.56, 2.9], "O19": [9.95, 2.79, 7.47], "O20": [8.09, 10.7, 4.19], "O21": [4.83, 9.09, 8.9], "O22": [7.8, 10.85, 10.19], "O23": [1.36, 7.56, 6.01], "O24": [4.35, 2.72, 0.36], "O25": [3.5, 4.63, 7.32], "O26": [9.49, 7.07, 3.08], "O27": [10.01, 9.75, 10.71], "O28": [7.24, 2.45, 10.12], "O29": [2.85, 8.97, 0.73], "O30": [9.56, 6.37, 6.43], "O31": [8.59, 5.69, 1.14], "O32": [11.3, 3.45, 9.98], "O33": [6.01, 9.33, 2.89], "O34": [0.92, 5.54, 1.14], "O35": [10.4, 11.09, 2.65], "O36": [4.42, 11.37, 4.52], "O37": [10.81, 5.21, 4.39], "O38": [1.76, 3.09, 3.58], "O39": [4.76, 0.81, 1.92], "O40": [8.69, 3.93, 5.16], "O41": [4.44, 7.04, 6.27], "O42": [0.84, 10.7, 6.16], "O43": [-0.87, 3.77, 2.12], "O44": [10.79, 1.36, 4.8], "O45": [3.03, 5.32, 4.55], "O46": [4.48, 3.01, 3.83], "O47": [6.97, 3.86, 3.37], "O48": [7.43, 1.69, 7.17], "O49": [7.08, 4.29, 7.31], "O50": [3.61, 6.7, 0.73], "O51": [1.58, 7.08, 3.39], "O52": [0.49, 8.33, 1.2], "O53": [8.52, -2.15, 1.88], "O54": [2.6, 1.38, 5.91], "O55": [9.32, 8.7, 5.12], "O56": [7.27, 0.68, 1.59], "O57": [3.28, 9.25, 5.98], "O58": [-0.09, 0.63, 8.6], "O59": [2.0, -0.06, 10.96], "O60": [5.85, 5.12, 1.22], "O61": [8.75, 4.98, 9.45], "O62": [4.89, 2.57, 6.55], "O63": [2.16, 8.43, 9.18], "O64": [5.61, 5.13, 9.49], "O65": [1.75, 2.48, 11.95], "O66": [5.15, 10.12, 0.27], "O67": [11.18, 5.35, 8.0], "O68": [6.61, 9.12, 5.47], "O69": [6.27, 7.72, 11.27], "O70": [10.48, 8.63, 8.12], "O71": [1.26, 3.57, 6.27], "Zr72": [6.75, 3.14, 5.47], "Zr73": [9.7, 6.71, 8.46], "Zr74": [10.09, 10.6, 4.74], "Zr75": [8.11, 3.04, 8.47], "Zr76": [9.52, 7.8, 0.93], "Zr77": [0.22, 1.96, 2.57], "Zr78": [1.01, 1.56, 10.16], "Zr79": [1.61, 5.07, 3.0], "Zr80": [6.15, 0.06, 3.25], "Zr81": [8.96, -0.27, 1.03], "Zr82": [0.53, 1.47, 6.7], "Zr83": [10.26, 4.59, 0.39], "Zr84": [1.49, 9.95, 1.99], "Zr85": [1.77, 4.26, 8.33], "Zr86": [3.31, 3.48, 5.48], "Zr87": [4.24, 4.82, 10.97], "Zr88": [5.41, 5.53, 7.36], "Zr89": [6.99, 5.89, -0.26], "Zr90": [7.69, 8.39, 3.82], "Zr91": [8.64, 5.02, 3.35], "Zr92": [4.13, 0.97, 7.46], "Zr93": [3.44, 10.21, 9.93], "Zr94": [5.26, 5.06, 3.3], "Zr95": [5.36, 8.72, 6.94], "Zr96": [4.59, 8.38, 1.72], "Zr97": [3.38, 2.28, 2.22], "Zr98": [1.96, 7.23, 10.82], "Zr99": [10.34, 4.45, 6.24], "Zr100": [7.32, 11.15, 6.26], "Zr101": [2.62, 10.86, 4.73], "Zr102": [10.79, 7.36, 4.73], "Zr103": [9.37, 10.25, 8.75], "Zr104": [3.12, 7.51, 4.69], "Zr105": [1.57, 9.12, 7.35], "Zr106": [6.62, 9.15, 9.83], "Zr107": [5.93, 1.19, 10.98], "N108": [5.36, 10.92, 7.0]}}, "gap_in_hse06_ev": 5.15, "gap_in_r2scan_ev": 3.99, "levels": [{"charges": "+1/0", "above_valence_edge_in_hse06_ev": 3.11, "below_conduction_edge_in_hse06_ev": 2.04, "above_valence_edge_in_r2scan_ev": 2.18}, {"charges": "0/−1", "above_valence_edge_in_hse06_ev": 2.57, "below_conduction_edge_in_hse06_ev": 2.58, "above_valence_edge_in_r2scan_ev": 1.84}, {"charges": "+1/−1", "above_valence_edge_in_hse06_ev": 2.84, "below_conduction_edge_in_hse06_ev": 2.31, "above_valence_edge_in_r2scan_ev": 2.01}], "vertical_levels": [{"from_charge": "0", "to_charge": "+1", "above_valence_edge_in_hse06_ev": 0.37, "below_conduction_edge_in_hse06_ev": 4.77}, {"from_charge": "0", "to_charge": "−1", "above_valence_edge_in_hse06_ev": 3.84, "below_conduction_edge_in_hse06_ev": 1.31}, {"from_charge": "−1", "to_charge": "0", "above_valence_edge_in_hse06_ev": 1.35, "below_conduction_edge_in_hse06_ev": 3.79}], "u_by_charge_in_hse06_ev": {"0": -0.54}, "states_in_hse06": [{"charge": "+1", "unpaired_electrons": 0, "carriers": "on or beside the defect", "lowest_of_the_charges_tried_at_fermi_levels": "below 2.84 eV", "formation_energy_in_hse06_ev": 2.11, "formation_energy_in_r2scan_ev": 2.94, "correction_included_in_hse06_ev": 0.08, "bonds_of_the_added_N": "O at 1.47, Zr at 2.14, Zr at 2.27, Zr at 2.30 Å", "new_bonds_between_anions": ["O36–N108 at 1.47 Å"], "unpaired_electrons_tried_in_either_method": [0, 2], "starts": {"HSE06": 1, "r²SCAN": 11}, "largest_force_ev_per_angstrom": 0.032, "relaxed_positions_of_atoms_that_moved_over_0.15_angstrom": {"O15": [7.44, 9.85, 7.9], "O21": [4.85, 9.31, 8.75], "O36": [4.67, 11.03, 5.01], "Zr92": [4.02, 1.06, 7.51], "N108": [5.09, 11.0, 6.42]}}, {"charge": "0", "unpaired_electrons": 1, "carriers": "on or beside the defect", "formation_energy_in_hse06_ev": 5.21, "formation_energy_in_r2scan_ev": 5.13, "bonds_of_the_added_N": "Zr at 2.07, Zr at 2.17, Zr at 2.22 Å", "atoms_with_most_spin": [{"atom": "N108", "spin": 0.82}], "unpaired_electrons_tried_in_either_method": [1], "starts": {"HSE06": 1, "r²SCAN": 11}, "largest_force_ev_per_angstrom": 0.01}, {"charge": "−1", "unpaired_electrons": 0, "lowest_of_the_charges_tried_at_fermi_levels": "above 2.84 eV", "formation_energy_in_hse06_ev": 7.78, "formation_energy_in_r2scan_ev": 6.96, "correction_included_in_hse06_ev": 0.08, "bonds_of_the_added_N": "Zr at 1.93, Zr at 2.04, Zr at 2.14 Å", "unpaired_electrons_tried_in_either_method": [0], "starts": {"HSE06": 1, "r²SCAN": 8}, "largest_force_ev_per_angstrom": 0.016}]}